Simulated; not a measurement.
{"formula": "Fr2NiPo2", "space_group": "Immm", "property": "spin–orbit splittings at the band edges", "method": {"name": "r²SCAN with spin–orbit coupling", "program": "dft", "known_error": "In our tests on 11 semiconductors with no atom heavier than tellurium, r²SCAN's split-off energies were typically 5% under the measured ones (in Carrier and Wei, arXiv:cond-mat/0403409), while its gaps are usually too narrow, and its spin splittings have had only one test against measurement (Sakano et al., arXiv:1205.3005)."}, "notes": ["The bands, and so the gap, were made self-consistent with spin–orbit coupling, with no atom moved.", "The crystal has an inversion, which with time reversal keeps every level twofold, so no band's spins are split.", "Coordinates of k are in the reciprocal axes of the conventional cell.", "The remaining notes are on the crystal's structure and ground state.", "Nearly all the compounds of Fr and Po from which the hull is built are copies of like elements' compounds, so a missing competing phase is likelier than usual.", "The ground state's two gaps alone don't show whether spin–orbit coupling has inverted the bands.", "Without spin–orbit coupling, the gap in r²SCAN+rVV10 of a compound of Pb, Bi or Po can be far wider than the real one, as it is in PbTe and Bi₂Te₃.", "With spin–orbit coupling a gap in r²SCAN+rVV10 is usually too narrow, unless the bands are inverted, so it needn't be nearer the real one than the gap without."], "caution": "Some of these results are doubtful; see the notes after them.", "values": {"r²SCAN_gap_without_the_coupling_eV": 0.47, "r²SCAN_gap_with_the_coupling_eV": 0.28, "valence_top_at": "near k = (0, 0, 0.13)", "conduction_bottom_at": "near k = (0.26, 0.5, 0)", "valence_spin_splitting_meV": 0, "valence_spin_splitting_coefficient_α_eV_Å": 0, "conduction_spin_splitting_meV": 0, "conduction_spin_splitting_coefficient_α_eV_Å": 0}, "structure": {"cell": {"a": 4.008, "b": 8.609, "c": 11.66}, "sites": [["Fr", "4i", 0, 0, 0.3026], ["Ni", "2b", 0, 0.5, 0.5], ["Po", "4g", 0, 0.2, 0]], "relaxed_in": "r²SCAN+rVV10", "starting_structure": "a guess, made by putting other elements into a structure that learned potentials had estimated from like compounds, and scaling its cell"}, "ground_state": {"method": "r²SCAN+rVV10", "program": "dft", "energy_above_hull_meV_per_atom": 139, "magnetic_order": "none"}, "notes_on_the_results": {"notes": ["In so narrow a gap the coupling may have inverted the bands, which this calculation doesn't check.", "Without the coupling, neither edge is a threefold level that lies clear of the other bands, so no split-off energy is given."]}, "run_times": {"this_property": ["r²SCAN single point, 2 runs (5 atoms): 7 s (48 k-points) and 37 s (288 k-points) on 4 vCPUs.", "r²SCAN single point with band energies, 3 runs (5 atoms, 135 k-points): from 12 s (bands at 29 k-points) to 26 s (bands at 25 k-points) on 4 vCPUs, summing to 55 s.", "r²SCAN+SOC single point with band energies (5 atoms, 80 k-points, with a search for the band edges over many further k-points): 3.6 min on 16 vCPUs (Intel Xeon).", "Together these used 64 vCPU-minutes."]}}